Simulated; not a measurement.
{"material": "amorphous As₁₀Se₆₀S₃₀", "family": "selector and phase-change alloys", "design": {"base": "Se", "second": "As", "second_percent": 10, "third": "S", "third_percent": 30, "fourth": null, "fourth_percent": 0}, "nominal_atomic_percent": {"As": 10.0, "S": 30.0, "Se": 60.0}, "method": "One cell of this glass, which learned potentials quenched from the melt and DFT then relaxed. One cell's values scatter about the glass's. The melts were cooled under a load, which was chosen to bring six trial glasses near their measured densities. So fast a quench leaves more disorder than a real glass has, and the composition may really crystallise or unmix. VASP then calculated the cells in r²SCAN+rVV10 at one k-point, without spin. A cell counts as relaxed if no force is over 0.15 eV/Å. A learned potential proposes how the ions follow a strain or a field, and directions in which it slides are pinned. That can leave one cell's modulus a fifth too high. The moduli are Voigt's averages, an upper bound. Neighbours are counted within 0.4 Å of the sum of their covalent radii but not across four-membered rings, and their means are over the atoms. The mean bond length averages each kind of bond's median. The formation energy is from the elements' crystals and molecules, whose runs had their own cutoff and k-meshes, with no correction. The electrons' responses are plain r²SCAN's. The spectrum is of independent electrons on a finer mesh, with the empty bands raised by HSE06's shift. Tauc's line is fitted where α is 100,000 to 400,000 per cm. The index is at 1550 nm, from that spectrum alone. The index leaves out the defects' absorption, below the Tauc gap or under 0.25 eV in r²SCAN. A nearly gapless cell's index can be a fifth from the others'.", "check_against_measurements": {"summary": "Against measurements on chalcogenide films and glasses, this method's mean error, and its root-mean-square error in a change, were: density 3% low and 4% (32 cases, and 1 with no value); Young's modulus 14% low and 20% (32 cases); index 7% high and 11% (18 cases); dielectric constant κ 4% high and 24% (8 cases, and 2 with no value); Tauc gap 22% low and 29% (27 cases). Over amorphous materials of all sorts, they were 1% high and 2% for 50 bond lengths, and 1% high and 13% for 53 coordination numbers. Between like materials the Tauc gap did no better than predicting no change. There were too few cases to judge dielectric constant κ. No formation energy or thermal conductivity was compared.", "properties": {"density": {"bar": "met", "least_change_taken_as_resolved": "10%"}, "Young's modulus": {"bar": "missed, with an error in a change of 20%, against a bar of 13% and 44% for predicting no change", "least_change_taken_as_resolved": "22%"}, "refractive index": {"bar": "missed, with an error in a change of 11%, against a bar of 3.5% and 22% for predicting no change", "least_change_taken_as_resolved": "13%"}, "mean bond length": {"bar": "missed, with an error in a change of 2.7% among films, against a bar of 2% and 22% for predicting no change", "least_change_taken_as_resolved": "4%"}, "mean coordination number": {"bar": "missed, with an error in a change of 13% (15% among films), against a bar of 10% and 69% for predicting no change", "least_change_taken_as_resolved": "17%"}}, "failed": {"Tauc gap, between like materials": "an error in a change of 29%, against a bar of 9% and 24% for predicting no change"}}, "atoms_in_the_cell": {"As": 10, "S": 30, "Se": 60}, "density_g_per_cm3": 3.548, "youngs_modulus_gpa": 13.45, "mean_coordination": 2.1, "mean_bond_length_angstrom": 2.292, "formation_energy_ev_per_atom": 0.074, "static_dielectric_constant": 6.946, "refractive_index": 2.429, "tauc_gap_ev": 1.661, "bulk_modulus_gpa": 9.633, "shear_modulus_gpa": 5.306, "electronic_dielectric_constant": 5.928, "hse06_gap_between_levels_at_gamma_ev": 2.035, "failures": [], "structure_from_the_learned_potential": {"cubic_cell_side_angstrom": 14.393, "positions_angstrom": {"As": [[6.887, 7.641, 6.027], [2.727, 11.824, 2.427], [10.518, 12.163, 12.157], [0.63, 11.958, 5.341], [6.496, 6.146, 2.622], [12.811, 7.478, 2.332], [7.35, 12.619, 12.748], [2.777, 7.825, 0.708], [1.198, 11.876, 11.529], [1.818, 9.461, 7.335]], "S": [[6.305, 10.003, 9.651], [9.999, 0.911, 5.077], [4.532, 4.982, 9.785], [6.988, 3.128, 12.773], [7.564, 11.032, 6.569], [13.712, 1.335, 13.263], [7.19, 11.414, 2.427], [8.568, 7.697, 7.622], [1.028, 6.396, 0.507], [9.34, 4.622, 9.044], [12.354, 4.178, 6.871], [12.483, 9.044, 11.071], [10.327, 0.447, 8.551], [2.282, 2.802, 0.168], [12.051, 5.672, 11.334], [2.141, 9.018, 9.547], [3.585, 0.613, 7.013], [10.774, 8.406, 1.892], [9.023, 3.705, 7.293], [6.505, 9.563, 1.978], [7.349, 9.394, 11.245], [3.299, 6.28, 12.534], [12.254, 12.772, 10.863], [7.321, 0.367, 6.96], [4.014, 9.092, 6.76], [12.032, 10.223, 5.042], [4.09, 6.112, 0.043], [5.043, 2.779, 12.316], [1.383, 4.735, 3.385], [11.728, 1.774, 4.43]], "Se": [[2.72, 11.78, 13.378], [4.67, 1.057, 5.124], [11.995, 5.214, 2.409], [12.121, 1.954, 0.286], [13.396, 7.206, 5.806], [8.477, 2.351, 2.285], [9.095, 14.118, 11.988], [5.75, 9.342, 12.881], [2.08, 13.43, 4.08], [7.398, 5.226, 13.433], [5.729, 12.916, 1.646], [8.115, 0.732, 8.946], [8.262, 5.276, 1.227], [8.925, 0.245, 3.262], [5.363, 4.123, 3.436], [3.876, 1.503, 13.798], [5.577, 13.207, 11.208], [13.075, 0.159, 3.813], [7.955, 6.376, 9.243], [3.971, 6.107, 7.988], [11.404, 12.861, 14.271], [7.064, 14.144, 0.164], [5.035, 6.629, 11.198], [6.144, 2.49, 1.976], [13.667, 7.672, 0.029], [11.077, 9.205, 14.245], [10.886, 7.482, 10.88], [13.465, 13.661, 6.003], [0.878, 10.27, 2.303], [3.431, 7.623, 3.043], [12.894, 9.845, 9.09], [1.694, 13.106, 0.681], [13.932, 3.763, 2.874], [12.694, 10.911, 0.059], [11.31, 8.084, 5.163], [10.338, 11.165, 4.059], [6.734, 12.201, 9.44], [8.161, 6.436, 4.349], [1.463, 8.646, 3.885], [1.082, 3.18, 6.742], [1.724, 14.172, 10.975], [10.596, 3.253, 13.477], [5.669, 5.609, 6.445], [9.255, 12.229, 5.879], [11.821, 5.295, 13.513], [5.677, 12.07, 5.866], [4.523, 10.277, 4.964], [0.281, 0.006, 9.1], [3.101, 10.804, 10.419], [10.481, 4.59, 5.799], [1.587, 5.154, 5.589], [7.334, 8.691, 0.127], [11.523, 11.806, 9.031], [3.081, 2.55, 7.846], [0.73, 3.013, 12.998], [13.4, 1.994, 9.223], [12.876, 6.109, 7.804], [11.293, 1.688, 10.165], [1.778, 11.86, 7.461], [6.512, 2.218, 5.958]]}}, "structure_relaxed_by_dft": {"cubic_cell_side_angstrom": 14.452, "positions_angstrom": {"As": [[6.8, 7.56, 6.136], [2.512, 11.69, 2.379], [10.635, 12.377, 12.253], [0.62, 12.009, 5.48], [6.491, 6.151, 2.706], [12.907, 7.539, 2.176], [7.422, 12.851, 12.844], [2.66, 7.798, 0.696], [1.244, 11.948, 11.611], [1.819, 9.5, 7.514]], "S": [[6.295, 10.189, 9.696], [10.019, 0.831, 4.977], [4.493, 4.943, 9.888], [6.993, 3.182, 12.995], [7.754, 10.924, 6.697], [13.747, 1.33, 13.343], [6.754, 11.544, 2.562], [8.419, 7.681, 7.798], [0.945, 6.333, 0.572], [9.451, 4.523, 8.974], [12.44, 4.315, 6.82], [12.398, 9.066, 11.091], [10.45, 0.452, 8.565], [2.214, 2.911, 0.202], [11.973, 5.688, 11.245], [2.24, 9.123, 9.724], [3.576, 0.567, 6.772], [10.86, 8.468, 1.746], [9.151, 3.616, 7.205], [6.428, 9.639, 1.905], [7.251, 9.174, 11.143], [3.423, 6.052, 12.682], [12.347, 12.943, 10.907], [7.283, 0.292, 7.163], [3.945, 8.926, 6.753], [11.991, 10.371, 4.816], [4.144, 6.175, 0.128], [5.079, 2.75, 12.484], [1.382, 4.608, 3.387], [11.805, 1.717, 4.53]], "Se": [[2.822, 11.935, 13.421], [4.877, 0.867, 4.953], [12.053, 5.297, 2.427], [12.119, 1.997, 0.234], [13.434, 7.379, 5.744], [8.623, 2.404, 2.156], [9.219, 14.363, 12.27], [5.845, 9.213, 12.903], [2.04, 13.352, 4.062], [7.29, 5.344, 13.555], [5.38, 12.905, 1.459], [8.24, 0.797, 9.013], [8.271, 5.42, 1.249], [9.094, 0.27, 3.043], [5.474, 4.036, 3.5], [3.86, 1.6, 14.012], [5.763, 13.473, 11.211], [13.298, 0.209, 3.974], [7.935, 6.149, 9.259], [3.89, 6.002, 8.076], [11.62, 12.924, 14.377], [6.907, 14.232, 0.284], [5.14, 6.573, 11.285], [6.278, 2.547, 1.903], [13.734, 7.634, 14.312], [11.204, 9.256, 14.16], [10.81, 7.507, 10.826], [13.716, 13.859, 6.194], [0.65, 10.143, 2.455], [3.453, 7.713, 3.016], [12.925, 9.923, 9.156], [1.65, 13.125, 0.68], [13.918, 3.767, 2.941], [12.862, 10.929, 14.396], [11.374, 8.198, 4.965], [10.217, 11.27, 3.943], [7.064, 12.281, 9.655], [8.149, 6.432, 4.433], [1.538, 8.672, 4.046], [1.168, 3.274, 6.8], [1.718, 14.271, 11.126], [10.585, 3.202, 13.401], [5.65, 5.504, 6.584], [9.2, 12.317, 5.799], [11.766, 5.292, 13.42], [5.745, 11.844, 6.391], [4.52, 10.312, 5.146], [0.38, 0.194, 9.205], [3.183, 10.965, 10.477], [10.539, 4.643, 5.761], [1.662, 5.17, 5.532], [7.599, 9.203, 0.101], [11.621, 11.949, 9.092], [3.241, 2.511, 7.647], [0.693, 3.026, 13.061], [13.483, 2.128, 9.36], [12.833, 6.294, 7.732], [11.348, 1.704, 10.204], [1.929, 11.887, 7.526], [6.646, 2.077, 5.846]]}}, "run_times": ["melt and quench on a learned NEP in LAMMPS, and an anneal on PET-MAD-S 1.6, 6 runs (100 atoms): 946 to 1,161 s each on 4 vCPUs (AMD EPYC).", "r²SCAN+rVV10 relaxation in VASP, 6 runs (100 atoms): 587 to 3,113 s each on 16 vCPUs (AMD EPYC, Intel Xeon).", "r²SCAN response to a field in VASP, 4 runs (100 atoms): 1,110 to 2,406 s each on 16 vCPUs (AMD EPYC, Intel Xeon).", "r²SCAN+rVV10 force constants in VASP, 4 runs (100 atoms): 492 to 898 s each on 16 vCPUs (AMD EPYC, Intel Xeon).", "r²SCAN+rVV10 elastic constants in VASP, 6 runs (100 atoms): 821 to 1,316 s each on 16 vCPUs (AMD EPYC, Intel Xeon).", "HSE06 levels in VASP, 4 runs (100 atoms): 160 to 312 s each on 16 vCPUs (AMD EPYC, Intel Xeon).", "r²SCAN optical spectrum in VASP, 4 runs (100 atoms): 554 to 1,021 s each on 16 vCPUs (AMD EPYC, Intel Xeon)."]}